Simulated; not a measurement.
{"formula": "FeNi2Au", "space_group": "Pmmm", "property": "plasma frequency and Fermi velocity", "method": {"name": "r²SCAN", "program": "The DFT code and BoltzTraP2 26.3.1", "known_error": "In our tests on 28 metals, its plasma frequencies missed the measured ones by 13% in the median and were mostly too high, most of all in the magnets Fe and FeSn, at 1.7 and 2.6 times the measured."}, "notes": ["BoltzTraP2 interpolated the bands from 612 irreducible k-points. The sums over the Fermi surface are at 300 K, without spin–orbit coupling. The plasma frequency is Drude's, unscreened. All electrons are taken to have one mean free path λ, which isn't calculated. Correlations that make electrons heavier are left out.", "These are the figures of the magnetic order that is given, and can change much with that order.", "The remaining notes are on the crystal's structure and ground state.", "r²SCAN puts the magnetic metals Cr, Fe and Co too low in energy beside many of their compounds, so one that has been made can seem unstable, most of all where that element is among its competing phases.", "r²SCAN can give a metal moments that are too large, or that the real one lacks, and can choose the wrong order."], "structure": {"cell": {"a": 2.756, "b": 3.228, "c": 5.723}, "sites": [["Fe", "1a", 0, 0, 0], ["Ni", "2t", 0.5, 0.5, 0.2178], ["Au", "1c", 0, 0, 0.5]], "relaxed_in": "r²SCAN", "starting_structure": "a calculated one from the Alexandria database"}, "values": {"plasma_frequency_eV": 6.05, "rms_fermi_velocity_1e5_m_per_s": 6.22, "resistivity_times_mean_free_path_1e-16_ohm_m2": 10.3, "lowest_plasma_frequency_eV": 5.75, "highest_plasma_frequency_eV": 6.27, "resistivity_times_mean_free_path_along_best_axis_1e-16_ohm_m2": 7.91, "resistivity_times_mean_free_path_along_worst_axis_1e-16_ohm_m2": 14.4, "spin_polarisation_of_current_percent": 66}, "ground_state": {"method": "r²SCAN", "program": "dft", "energy_above_hull_meV_per_atom": 78, "magnetic_order": "ferromagnetic"}, "notes_on_the_results": {"notes": ["The plasma frequency is 6.27 eV along a, 6.12 along b and 5.75 along c, with a root mean square of 6.05.", "The resistivity times λ is 7.91 × 10⁻¹⁶ Ω m² along a, 10.5 along b and 14.4 along c, with a harmonic mean of 10.3.", "The mean plasma frequency is 5.51 eV for the majority spin and 2.51 eV for the minority spin, which add in squares. In these sums the two spins have 0.14 and 0.32 states per eV and atom, with root-mean-square velocities of 10.3 and 3.08 × 10⁵ m/s. With one relaxation time, the current's spin polarisation is 66%, in favour of the majority spin."]}, "run_times": {"this_property": ["r²SCAN single point with band energies, 3 runs (4 atoms, 4,080 k-points, spin-polarised): from 26 s (bands at 612 k-points) to 32 s (bands at 252 k-points) on 16 vCPUs (Intel Xeon), summing to 88 s.", "BoltzTraP2, band interpolation and Boltzmann transport, 2 runs (4 atoms, 11 bands): 19 s (612 irreducible k-points) and 20 s (252 irreducible k-points) on 4 vCPUs (AMD EPYC).", "Together these used 26 vCPU-minutes."]}}